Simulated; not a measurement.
{"formula": "LaAl2", "space_group": "Fd-3m", "property": "phonon spectrum", "method": {"name": "harmonic phonons by finite displacements in r²SCAN", "program": "Our DFT code for the forces and phonopy 4.13 for the interpolation, with our own scripts for the force constants and sums", "known_error": "In our tests on crystals that r²SCAN makes metals without moments, the entropy at 298 K was typically 2% from the measured one and at worst 13% too low (13 crystals), the highest optical frequency at Γ, without any longitudinal shift, typically 4% and at worst 14% (14), and the zone's boundary wasn't tested."}, "notes": ["The force constants are from frozen waves at 6 distinct wavevectors, on a superlattice that is at least 16 Å across.", "The electrons are smeared by 0.15 eV, which weakens any anomaly that comes from the Fermi surface.", "The sums over the modes are given whether or not the crystal survives to each temperature, and leave out anharmonicity, thermal expansion and the electrons' part.", "The k-points can move a metal's low modes far: in our tests a denser mesh raised one by half in one metal, and made a large imaginary one real in another.", "An instability that the Fermi surface causes between the calculated wavevectors could be missed, as could a weak one to a uniform strain.", "The Debye temperature is that of a Debye spectrum with the same mean frequency, and can lie far from the usual one, which rests on the sound waves.", "The dispersion's lines are in the reciprocal axes of the conventional cell, and run from Γ up to the wave that doubles the primitive cell. A point with * is interpolated, which is least sure for the lowest branches, and can make a real mode imaginary."], "caution": "The crystal's structure or ground state is in some doubt; see the notes after the results.", "values": {"has_imaginary_modes": false, "highest_frequency_cm-1": 312, "optical_frequencies_at_gamma_cm-1": [108, 108, 108, 163, 163, 163, 204, 204, 204, 221, 221, 248, 248, 248, 312], "frequencies_at_zone_boundary_cm-1": {"L": [85, 85, 89, 89, 96, 105, 166, 166, 208, 215, 215, 216, 216, 219, 239, 239, 241, 301], "X": [89, 89, 90, 90, 96, 96, 175, 175, 219, 219, 219, 219, 221, 221, 227, 227, 272, 272]}, "dispersion_cm-1": {"(ζ, 0, 0)": {"ζ = 0": [0, 0, 0, 108, 108, 108, 163, 163, 163, 204, 204, 204, 221, 221, 248, 248, 248, 312], "ζ = 1/4*": [30, 30, 53, 105, 105, 109, 165, 165, 166, 206, 206, 206, 220, 221, 245, 245, 251, 309], "ζ = 1/2": [57, 57, 87, 98, 98, 108, 170, 170, 179, 209, 209, 210, 219, 222, 238, 238, 256, 300], "ζ = 3/4*": [78, 78, 93, 93, 96, 102, 174, 174, 202, 215, 215, 217, 221, 223, 231, 231, 263, 286], "ζ = 1": [89, 89, 90, 90, 96, 96, 175, 175, 219, 219, 219, 219, 221, 221, 227, 227, 272, 272]}, "(ζ, ζ, 0)": {"ζ = 0": [0, 0, 0, 108, 108, 108, 163, 163, 163, 204, 204, 204, 221, 221, 248, 248, 248, 312], "ζ = 1/4*": [41, 48, 69, 103, 106, 106, 162, 167, 174, 206, 207, 208, 219, 220, 243, 245, 251, 307], "ζ = 1/2": [73, 77, 95, 99, 100, 104, 165, 181, 196, 210, 212, 215, 218, 220, 234, 242, 257, 294], "ζ = 3/4*": [88, 89, 91, 91, 93, 103, 172, 187, 210, 211, 215, 218, 219, 226, 229, 236, 263, 278], "ζ = 1": [89, 89, 90, 90, 96, 96, 175, 175, 219, 219, 219, 219, 221, 221, 227, 227, 272, 272]}, "(ζ, ζ, ζ)": {"ζ = 0": [0, 0, 0, 108, 108, 108, 163, 163, 163, 204, 204, 204, 221, 221, 248, 248, 248, 312], "ζ = 1/8*": [29, 29, 44, 107, 107, 107, 163, 163, 168, 205, 205, 205, 221, 221, 246, 246, 249, 310], "ζ = 1/4*": [54, 54, 79, 103, 104, 104, 164, 164, 182, 207, 208, 208, 219, 219, 243, 243, 251, 306], "ζ = 3/8*": [73, 73, 97, 98, 98, 100, 166, 166, 203, 207, 213, 213, 217, 217, 240, 240, 249, 302], "ζ = 1/2": [85, 85, 89, 89, 96, 105, 166, 166, 208, 215, 215, 216, 216, 219, 239, 239, 241, 301]}}, "density_of_states": {"bin_width_cm-1": 20, "percent_of_modes": [0, 0, 1, 4, 20, 7, 0, 0, 10, 3, 26, 14, 6, 2, 3, 1]}, "mean_frequency_cm-1": 177, "mean_frequency_by_element_cm-1": {"La": 98, "Al": 216}, "debye_temperature_of_the_mean_frequency_K": 339, "widest_gap_cm-1": 53, "branch_groups": [{"branches": 6, "range_cm-1": [0, 109], "kinetic_energy_percent": {"La": 93}}, {"branches": 12, "range_cm-1": [162, 312], "kinetic_energy_percent": {"Al": 97}}], "zero_point_energy_meV_per_atom": 32.9, "vibrational_free_energy_meV_per_atom": {"50 K": 32, "100 K": 29, "200 K": 12, "298 K": -17, "600 K": -146, "1000 K": -377}, "vibrational_entropy_J_per_K_mol_atoms": {"50 K": 2.9, "100 K": 10.1, "200 K": 23.1, "298 K": 32.1, "600 K": 48.9, "1000 K": 61.5}, "isochoric_heat_capacity_J_per_K_mol_atoms": {"50 K": 6.3, "100 K": 15.0, "200 K": 21.5, "298 K": 23.3, "600 K": 24.5, "1000 K": 24.8}, "isochoric_specific_heat_at_298_K_J_per_g_K": 0.363, "mean_on_site_force_constant_N_per_m": {"La": 86, "Al": 77}, "rms_displacement_along_one_axis_at_298_K_Å": {"La": 0.084, "Al": 0.09}, "rms_displacement_along_one_axis_at_0_K_Å": {"La": 0.037, "Al": 0.056}}, "measured": ["Measured: Debye temperature 331 K (calorimetric).", "Measured: Debye temperature 374 K (cubic Laves).", "Measured: heat capacity 73.71 J/(mol K) (298 K).", "Measured: standard entropy 23.6 cal/(mol K) (298 K)."], "structure": {"origin_choice": 2, "cell": {"a": 8.134}, "sites": [["La", "8a", 0.125, 0.125, 0.125], ["Al", "16d", 0.5, 0.5, 0.5]], "relaxed_in": "r²SCAN", "starting_structure": "a calculated one from the Materials Project"}, "ground_state": {"method": "r²SCAN", "program": "our DFT code", "energy_above_hull_meV_per_atom": 0, "magnetic_order": "none"}, "notes_on_the_results": {"notes": ["The zone's boundary is listed only where a wave doubles the cell. The softest mode there has 96% of its kinetic energy on La, and moves the atoms mostly across the wavevector. La moves furthest.", "The remaining notes are on the crystal's structure and ground state.", "Only estimates put some other structures of this formula higher, so one may still be lower. They rest partly on a stored DFT result in VASP's r²SCAN, shifted by a fit to the scale of our DFT code's r²SCAN, and partly on a structure that a learned potential relaxed, and DFT didn't."]}, "run_times": {"this_property": ["Our DFT code, r²SCAN single point (6 atoms, 864 k-points): 8 s on 4 vCPUs (AMD EPYC).", "Our DFT code, r²SCAN single point, 14 runs: from 13 s (6 atoms, 864 k-points) to 1.9 min (24 atoms, 216 k-points) on 16 vCPUs (AMD EPYC), summing to 14 min.", "phonopy, phonon spectrum and thermal properties from given force constants (6 atoms): 2 s on 4 vCPUs (Intel Xeon).", "phonopy, phonon density of states from given force constants (6 atoms): 3 s on 4 vCPUs (Intel Xeon).", "phonopy, phonon dispersion from given force constants (6 atoms): 1 s on 4 vCPUs (Intel Xeon).", "Together these used 3.9 vCPU-hours."]}}